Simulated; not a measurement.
{"formula": "CeVI6", "space_group": "P-31m", "property": "orbital make-up of the electronic states", "method": {"name": "r²SCAN+U+rVV10 (U = 1 eV on V), with Löwdin's projections of the states", "program": "our DFT code", "known_error": "In our tests on eleven compounds of Cr to Ni, VASP's U, which acts on other orbitals than our DFT code's, gave the d states 1 to 9 points more of the valence edge, in one made the lowest empty state another band's, and moved the d states' centre up by up to 0.4 eV and the anion's p down by up to 0.6 in the five where those were compared, while another choice of orbitals often changes a share by 10 to 60% of itself."}, "notes": ["Our DFT code projects the states on free atoms' orbitals, made orthogonal by Löwdin's method, and our own script averages over energy, so counts and shares are approximate.", "A shell's centre is the mean energy of the middle 80% of its filled states, over all its element's atoms, and its marks are the means around their 10% and 90% points. Its count includes its share of the bonds, so a formally empty shell has one too.", "The U lowers the filled states of the shell that it acts on and raises the empty ones, so these figures depend on its size.", "The shares of the highest filled and the lowest empty state are means over any states that are degenerate with them. Those within 0.3 eV can differ, since a flatter band nearby can outweigh that state.", "The rest of the states lies in shells that aren't named, such as most elements' outer s, or in no orbital, as between the atoms. Most metals' empty p shells aren't projected on, so their neighbours' counts and shares take in part of that weight.", "The d shell of Ce is wide enough to take in part of the neighbours' states, so its weight in the filled states can be too high.", "These states are calculated without spin–orbit coupling, which would split Ce 4f and I 5p.", "The remaining notes are on the crystal's structure and ground state.", "r²SCAN leaves the 4f electron of trivalent Ce at the Fermi level, which can make an insulator a metal. A partly filled 4f shell has several states in r²SCAN, and a calculation can end in one that is up to 0.1 eV per atom above the lowest.", "Beside the open 4f shell of trivalent Ce, Eu or Yb, the gap in r²SCAN+U+rVV10 usually opens at the 4f levels, and was 4 to 8 times too narrow in our tests on five oxides.", "r²SCAN+U+rVV10 can choose the wrong magnetic order, or give one to a crystal that really has none."], "caution": "The crystal's structure or ground state is in some doubt; see the notes after the results.", "values": {"filled_shells": {"Ce 5d": {"electrons_per_atom": 2.2, "centre_eV": null, "lower_mark_eV": null, "upper_mark_eV": -1.2}, "Ce 4f": {"electrons_per_atom": 1.1, "centre_eV": -0.87, "lower_mark_eV": -1.9, "upper_mark_eV": -0.2}, "V 3d": {"electrons_per_atom": 3.7, "centre_eV": -0.91, "lower_mark_eV": -2.6, "upper_mark_eV": -0.1}, "I 5p": {"electrons_per_atom": 5.2, "centre_eV": -1.81, "lower_mark_eV": -3.1, "upper_mark_eV": -0.7}}, "shares_within_0.3_eV_of_the_valence_band_top_percent": {"V 3d": 59, "I 5p": 31, "Ce 4f": 7, "Ce 5d": 2, "the rest": 1}, "shares_within_0.3_eV_of_the_conduction_band_bottom_percent": {"Ce 4f": 91, "I 5p": 6, "V 3d": 3}, "shares_of_the_highest_filled_state_percent": {"V 3d": 63, "I 5p": 34, "Ce 4f": 2, "the rest": 1}, "shares_of_the_lowest_empty_state_percent": {"Ce 4f": 92, "I 5p": 7}, "other_spins_edge_below_the_valence_band_top_eV": 0.18, "other_spins_edge_above_the_conduction_band_bottom_eV": 0.4, "top_and_bottom_have_opposite_spins": false}, "structure": {"cell": {"a": 7.248, "c": 7.088}, "sites": [["Ce", "1a", 0, 0, 0], ["V", "1b", 0, 0, 0.5], ["I", "6k", 0.3234, 0, 0.2691]], "relaxed_in": "r²SCAN+U+rVV10 (U = 1 eV on V)", "starting_structure": "a calculated one from the Alexandria database"}, "ground_state": {"method": "r²SCAN+U+rVV10", "program": "our DFT code", "energy_above_hull_meV_per_atom": 53, "magnetic_order": "ferromagnetic"}, "notes_on_the_results": {"notes": ["Part of Ce 5d lies far down, among the s bands, which pull its lower mark down to −11.0 eV, and can pull its centre too, which comes out at −3.09 eV, so neither is given as a value.", "Energies are from the valence-band top, and states are counted down to −12 eV, or −17 for Ce 5d, V 3d and I 5p. A shell may have gaps between its marks, so its centre is a mean and needn't be a level. Weight in a distant band can pull a mark far out, and the centre too.", "The remaining notes are on the crystal's structure and ground state.", "The crystal's relaxation began in space group C2/m with 8 atoms in the primitive cell, and ended within 0.03 Å of the higher symmetry of space group P-31m.", "The electrons with a U may settle in several states, and this is the lowest that a search found in this cell."]}, "run_times": {"this_property": ["Our DFT code, r²SCAN+U+rVV10 single point with density of states (8 atoms, 100 k-points, 648-point k-mesh for the density of states, spin-polarised): 5.0 min on 16 vCPUs (Intel Xeon)."]}}